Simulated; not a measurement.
{"material": "amorphous Ho₂O₃ on Ge", "family": "amorphous insulators on silicon, germanium and other cubic channels", "design": {"channel": "Ge", "host": "Ho", "guest": null, "share": 0.3, "nitrogen": 0}, "what": "one periodic stack of amorphous Ho₂O₃ and Ge(001), with two interfaces", "formula": "Ho48Ge88O88", "method": "A stack is periodic, with two abrupt interfaces on Ge(001), and has no native oxide, interlayer, hydrogen or fixed charge. The insulator has just enough extra anions to take the electrons of the faces' cut bonds. The insulator was melted and quenched between the faces by the learned potential PET-MAD, with every mass set to 25 u, under restraints that keep the channel whole, its back bonds free of anions, the anions apart and the film unpolarised. Then r²SCAN relaxed it for up to about eight steps at one k-point, with the channel's inner planes held, and lined up the two sides by the potentials at their atoms. The insulator's edges are medians over 6 cells of the glass alone, which PET-MAD quenched and r²SCAN relaxed. They are from PBE0 with 1/ε∞ of exact exchange, in one snapshot of PET-MAD's zero-point and 300 K vibrations. The channel's edges are HSE06's at r²SCAN's lattice, with the valence edge raised as spin–orbit coupling raises r²SCAN's. The code is our DFT code, but for the channel's lattice and spin–orbit shift and the glass's ε∞, which are VASP's.", "check_against_measurements": {"summary": "This method failed its check, against internal photoemission from one group on 12 channels and photoemission from seven groups on silicon. Between channels, a change in the insulator's conduction edge over the channel's valence edge was 0.68 eV off (root mean square), where 0.5 was allowed and predicting no change gives 0.70. A change of insulator was 0.69 eV off for electrons, against 0.64, and 0.87 for holes, against 0.92. Without silica, both were about twice as far off as predicting no change. Against internal photoemission, the conduction edges of insulators other than silica lay 0.5 eV too low on silicon, on average, and 0.5 eV too high on germanium. Barriers for holes were 0.7 eV too high on average, and Al₂O₃'s and HfO₂'s on silicon 0.9 to 2.3 eV too high. Nine of the alloy channels weren't compared, SiGe among them. The channel's gap, which the barrier for electrons subtracts, is unchecked, as are the density, the permittivity and the bonds.", "properties": {}}, "known_limit": "Where our DFT code holds a lanthanide's 4f shell in the core, it uses pslibrary's PAW files with an added f projector. That projector was set by agreement with VASP, so a repeat in VASP isn't wholly independent.", "caveats": ["The potential feels no long-range field, and it sets where the ions near the interface end up, and so the interface's dipole. Melting eight pairs again in r²SCAN moved their mean barriers by up to 0.7 eV, and the standard errors leave that out.", "A stack has a gap if r²SCAN gives it over 0.3 eV at its one k-point. The others are averaged in, and the mean is unsound if they are the majority.", "The learned potential treated Ho as Y. DFT has Ho with its 4f shell in the core, so the edges leave out any 4f levels.", "By our own rule, a cell is partly crystallised if its cations' strongest Bragg peak is over half a perfect crystal's. Glassy ones have 0.15 to 0.4 of it, and some lie between.", "The hybrid's gaps of these glasses can miss those of real films by about 2 eV either way. Silica's is 9.9 eV against a measured 8.9 (Afanas'ev and Stesmans, 2000)."], "this_stack": {"electron_barrier_ev": 2.18, "hole_barrier_ev": 2.446, "r2scan_gap_at_one_k_point_ev": 0.733}, "mean_of_all_stacks": {"electron_barrier_ev": 2.266, "hole_barrier_ev": 2.36, "percent_with_a_gap": 90.0}, "partly_crystallised": false, "strongest_bragg_peak_of_the_cations": 0.288, "mean_atom_of_the_channel_faces": {"bonds_to_insulator_anions": 2.0, "bonds_to_insulator_cations": 0.0, "bonds_along_the_face": 0.0, "share_with_under_four_bonds": 0.0}, "largest_force_left_ev_angstrom": 0.057, "quench_ps": 13.8, "structure_from_learned_potential": {"lattice_angstrom": [[11.361, 0.0, 0.0], [0.0, 11.361, 0.0], [0.0, 0.0, 32.306]], "sites_fractional": [["Ge", 0.9893, 0.9845, 0.4326], ["Ge", 0.2852, 0.2706, 0.4465], ["Ge", 0.9709, 0.4906, 0.4426], ["Ge", 0.2497, 0.7587, 0.4404], ["Ge", 0.4859, 0.9679, 0.4417], ["Ge", 0.7804, 0.2586, 0.442], ["Ge", 0.4809, 0.5047, 0.4417], ["Ge", 0.7778, 0.7809, 0.4523], ["Ge", 0.1249, 0.3739, 0.4031], ["Ge", 0.3857, 0.1283, 0.3996], ["Ge", 0.1232, 0.868, 0.3924], ["Ge", 0.3694, 0.6291, 0.3944], ["Ge", 0.627, 0.3767, 0.4023], ["Ge", 0.8775, 0.1271, 0.3924], ["Ge", 0.6315, 0.866, 0.399], ["Ge", 0.8642, 0.6321, 0.4], ["Ge", 0.0071, 0.2546, 0.3528], ["Ge", 0.254, 0.004, 0.3537], ["Ge", 0.9942, 0.7433, 0.352], ["Ge", 0.2445, 0.4969, 0.3538], ["Ge", 0.5061, 0.2528, 0.3541], ["Ge", 0.7461, 0.9982, 0.3526], ["Ge", 0.5027, 0.7497, 0.3523], ["Ge", 0.7464, 0.5019, 0.3546], ["Ge", 0.125, 0.125, 0.3077], ["Ge", 0.375, 0.375, 0.3077], ["Ge", 0.125, 0.625, 0.3077], ["Ge", 0.375, 0.875, 0.3077], ["Ge", 0.625, 0.125, 0.3077], ["Ge", 0.875, 0.375, 0.3077], ["Ge", 0.625, 0.625, 0.3077], ["Ge", 0.875, 0.875, 0.3077], ["Ge", 0.0, 0.0, 0.2637], ["Ge", 0.25, 0.25, 0.2637], ["Ge", 0.0, 0.5, 0.2637], ["Ge", 0.25, 0.75, 0.2637], ["Ge", 0.5, 0.0, 0.2637], ["Ge", 0.75, 0.25, 0.2637], ["Ge", 0.5, 0.5, 0.2637], ["Ge", 0.75, 0.75, 0.2637], ["Ge", 0.125, 0.375, 0.2198], ["Ge", 0.375, 0.125, 0.2198], ["Ge", 0.125, 0.875, 0.2198], ["Ge", 0.375, 0.625, 0.2198], ["Ge", 0.625, 0.375, 0.2198], ["Ge", 0.875, 0.125, 0.2198], ["Ge", 0.625, 0.875, 0.2198], ["Ge", 0.875, 0.625, 0.2198], ["Ge", 0.0, 0.25, 0.1758], ["Ge", 0.25, 0.0, 0.1758], ["Ge", 0.0, 0.75, 0.1758], ["Ge", 0.25, 0.5, 0.1758], ["Ge", 0.5, 0.25, 0.1758], ["Ge", 0.75, 0.0, 0.1758], ["Ge", 0.5, 0.75, 0.1758], ["Ge", 0.75, 0.5, 0.1758], ["Ge", 0.125, 0.125, 0.1319], ["Ge", 0.375, 0.375, 0.1319], ["Ge", 0.125, 0.625, 0.1319], ["Ge", 0.375, 0.875, 0.1319], ["Ge", 0.625, 0.125, 0.1319], ["Ge", 0.875, 0.375, 0.1319], ["Ge", 0.625, 0.625, 0.1319], ["Ge", 0.875, 0.875, 0.1319], ["Ge", 0.9966, 0.0068, 0.0872], ["Ge", 0.2431, 0.2521, 0.0879], ["Ge", 0.9934, 0.5075, 0.0873], ["Ge", 0.2504, 0.746, 0.0882], ["Ge", 0.4999, 0.0046, 0.0875], ["Ge", 0.7491, 0.2494, 0.0854], ["Ge", 0.4971, 0.5078, 0.0881], ["Ge", 0.7506, 0.7479, 0.0845], ["Ge", 0.1121, 0.3778, 0.0455], ["Ge", 0.3702, 0.1289, 0.0453], ["Ge", 0.1203, 0.871, 0.0486], ["Ge", 0.3764, 0.6302, 0.041], ["Ge", 0.6168, 0.381, 0.0454], ["Ge", 0.8845, 0.136, 0.0383], ["Ge", 0.6252, 0.882, 0.0425], ["Ge", 0.878, 0.6257, 0.0371], ["Ge", 0.9819, 0.2904, 0.9905], ["Ge", 0.2546, 0.9842, 0.0079], ["Ge", 0.0007, 0.773, 0.9952], ["Ge", 0.2513, 0.4862, 0.0035], ["Ge", 0.465, 0.2818, 0.0039], ["Ge", 0.7761, 0.9836, 0.9997], ["Ge", 0.4772, 0.7862, 0.9976], ["Ge", 0.7512, 0.4826, 0.9974], ["O", 0.8407, 0.6903, 0.8833], ["O", 0.6901, 0.273, 0.6006], ["O", 0.4629, 0.2062, 0.7991], ["O", 0.9505, 0.02, 0.7537], ["Ho", 0.9311, 0.1034, 0.5261], ["Ho", 0.8149, 0.4755, 0.8968], ["Ho", 0.9841, 0.6645, 0.8359], ["Ho", 0.647, 0.9451, 0.5506], ["O", 0.2632, 0.8397, 0.6251], ["O", 0.827, 0.6719, 0.6962], ["O", 0.3187, 0.8925, 0.5459], ["Ho", 0.5355, 0.5955, 0.9074], ["Ho", 0.8182, 0.1831, 0.7459], ["O", 0.4819, 0.4506, 0.7105], ["O", 0.6914, 0.9006, 0.8647], ["O", 0.7527, 0.7551, 0.505], ["Ho", 0.3517, 0.4578, 0.5333], ["Ho", 0.2277, 0.6849, 0.9165], ["O", 0.022, 0.6396, 0.58], ["O", 0.2552, 0.155, 0.8944], ["O", 0.3273, 0.6653, 0.7815], ["O", 0.0609, 0.0507, 0.4753], ["O", 0.5134, 0.7497, 0.6991], ["O", 0.5153, 0.0786, 0.5645], ["O", 0.665, 0.5445, 0.8609], ["Ho", 0.8717, 0.2704, 0.6258], ["O", 0.0696, 0.7699, 0.9464], ["O", 0.2196, 0.3602, 0.8506], ["O", 0.8666, 0.797, 0.8025], ["O", 0.5076, 0.7279, 0.8585], ["Ho", 0.6692, 0.1905, 0.9191], ["O", 0.061, 0.8773, 0.5688], ["O", 0.1902, 0.0001, 0.6826], ["O", 0.9623, 0.3279, 0.7431], ["O", 0.0781, 0.1893, 0.8118], ["O", 0.0532, 0.187, 0.6435], ["O", 0.7904, 0.5005, 0.5564], ["O", 0.0041, 0.5677, 0.487], ["O", 0.802, 0.1417, 0.814], ["Ho", 0.1631, 0.2789, 0.5887], ["O", 0.2352, 0.7139, 0.4919], ["O", 0.2955, 0.107, 0.6093], ["Ho", 0.8919, 0.832, 0.7361], ["O", 0.2119, 0.4419, 0.7711], ["O", 0.9899, 0.5679, 0.7782], ["O", 0.5049, 0.227, 0.6617], ["O", 0.9776, 0.9687, 0.8854], ["Ho", 0.1967, 0.7391, 0.5702], ["O", 0.5528, 0.0913, 0.8853], ["O", 0.7664, 0.1939, 0.6798], ["O", 0.3566, 0.5375, 0.8983], ["O", 0.7598, 0.1831, 0.4897], ["O", 0.3497, 0.8841, 0.4539], ["Ho", 0.9893, 0.4708, 0.5454], ["O", 0.5241, 0.7588, 0.9462], ["O", 0.8722, 0.8633, 0.9814], ["O", 0.7818, 0.7056, 0.606], ["Ho", 0.3175, 0.1517, 0.6744], ["O", 0.552, 0.7785, 0.5635], ["O", 0.6336, 0.0762, 0.7498], ["O", 0.1764, 0.9793, 0.8236], ["O", 0.5656, 0.5161, 0.6325], ["O", 0.5427, 0.2458, 0.9605], ["Ho", 0.1627, 0.9911, 0.9055], ["O", 0.3455, 0.3692, 0.9809], ["Ho", 0.3681, 0.3405, 0.7511], ["O", 0.9644, 0.4773, 0.8566], ["Ho", 0.6233, 0.59, 0.5735], ["Ho", 0.6234, 0.0807, 0.8229], ["Ho", 0.8495, 0.5094, 0.7347], ["O", 0.7162, 0.3219, 0.8734], ["Ho", 0.7245, 0.3331, 0.5376], ["O", 0.0867, 0.8039, 0.7342], ["O", 0.7404, 0.0237, 0.9485], ["O", 0.7583, 0.9099, 0.6951], ["Ho", 0.4206, 0.9462, 0.6024], ["Ho", 0.432, 0.763, 0.5124], ["O", 0.7152, 0.3602, 0.7493], ["Ho", 0.0745, 0.3531, 0.6875], ["Ho", 0.1249, 0.0015, 0.6183], ["O", 0.5417, 0.3965, 0.5456], ["O", 0.6098, 0.9305, 0.6241], ["O", 0.1745, 0.675, 0.8523], ["Ho", 0.9207, 0.5803, 0.6392], ["O", 0.3019, 0.8578, 0.8933], ["O", 0.8875, 0.8948, 0.4611], ["O", 0.8231, 0.4296, 0.6664], ["Ho", 0.6375, 0.4101, 0.8107], ["Ho", 0.5011, 0.903, 0.8899], ["O", 0.4974, 0.5868, 0.4877], ["O", 0.0585, 0.2809, 0.9446], ["Ho", 0.2236, 0.0306, 0.5139], ["Ho", 0.497, 0.2485, 0.5921], ["Ho", 0.6398, 0.3652, 0.6774], ["O", 0.1059, 0.1127, 0.5577], ["O", 0.2862, 0.1528, 0.7467], ["Ho", 0.8356, 0.8715, 0.909], ["O", 0.4622, 0.9523, 0.8203], ["Ho", 0.3268, 0.8249, 0.6905], ["Ho", 0.2661, 0.1681, 0.8286], ["O", 0.2662, 0.3436, 0.6858], ["O", 0.5455, 0.9338, 0.4904], ["Ho", 0.3072, 0.5258, 0.8302], ["O", 0.9101, 0.2734, 0.5566], ["O", 0.2936, 0.6299, 0.6901], ["O", 0.2912, 0.1977, 0.4939], ["O", 0.833, 0.9716, 0.5575], ["Ho", 0.6354, 0.0515, 0.6775], ["O", 0.0354, 0.5378, 0.6934], ["O", 0.4393, 0.9998, 0.6858], ["O", 0.4604, 0.46, 0.7976], ["Ho", 0.3766, 0.4925, 0.6526], ["Ho", 0.4925, 0.6158, 0.7466], ["Ho", 0.1547, 0.6207, 0.7383], ["O", 0.8513, 0.3756, 0.9716], ["Ho", 0.9624, 0.0416, 0.8224], ["Ho", 0.6962, 0.7216, 0.8313], ["O", 0.3384, 0.3674, 0.5977], ["Ho", 0.4443, 0.0346, 0.7564], ["O", 0.3568, 0.6245, 0.5635], ["O", 0.1643, 0.0384, 0.9698], ["Ho", 0.1441, 0.9959, 0.7464], ["Ho", 0.307, 0.8292, 0.8191], ["Ho", 0.0513, 0.3768, 0.805], ["O", 0.3719, 0.3996, 0.4617], ["O", 0.8718, 0.3756, 0.4643], ["Ho", 0.6773, 0.7708, 0.6615], ["O", 0.3585, 0.8835, 0.9837], ["O", 0.3117, 0.8959, 0.7542], ["O", 0.6732, 0.5954, 0.7763], ["O", 0.1653, 0.4013, 0.5379], ["O", 0.1815, 0.5268, 0.9574], ["O", 0.0238, 0.4089, 0.6179], ["Ho", 0.8951, 0.7802, 0.556], ["O", 0.6855, 0.5314, 0.9512], ["Ho", 0.2258, 0.3352, 0.9173]]}, "structure_after_r2scan": {"lattice_angstrom": [[11.361, 0.0, 0.0], [0.0, 11.361, 0.0], [0.0, 0.0, 32.306]], "sites_fractional": [["Ge", 0.9868, 0.9839, 0.4312], ["Ge", 0.2843, 0.2608, 0.4457], ["Ge", 0.9758, 0.4864, 0.4415], ["Ge", 0.2523, 0.7592, 0.4401], ["Ge", 0.489, 0.9635, 0.4424], ["Ge", 0.7818, 0.2572, 0.441], ["Ge", 0.474, 0.4956, 0.4411], ["Ge", 0.7824, 0.7719, 0.4492], ["Ge", 0.1267, 0.3688, 0.4032], ["Ge", 0.3892, 0.1252, 0.3996], ["Ge", 0.1245, 0.8683, 0.3927], ["Ge", 0.3679, 0.6247, 0.3942], ["Ge", 0.626, 0.3743, 0.4026], ["Ge", 0.8771, 0.1265, 0.3914], ["Ge", 0.631, 0.8619, 0.3992], ["Ge", 0.8719, 0.6271, 0.3985], ["Ge", 0.0069, 0.2541, 0.3519], ["Ge", 0.2551, 0.0029, 0.3535], ["Ge", 0.9963, 0.7445, 0.3511], ["Ge", 0.243, 0.4944, 0.353], ["Ge", 0.5057, 0.2518, 0.3534], ["Ge", 0.7448, 0.996, 0.3523], ["Ge", 0.5013, 0.7477, 0.352], ["Ge", 0.7466, 0.5006, 0.3542], ["Ge", 0.125, 0.125, 0.3077], ["Ge", 0.375, 0.375, 0.3077], ["Ge", 0.125, 0.625, 0.3077], ["Ge", 0.375, 0.875, 0.3077], ["Ge", 0.625, 0.125, 0.3077], ["Ge", 0.875, 0.375, 0.3077], ["Ge", 0.625, 0.625, 0.3077], ["Ge", 0.875, 0.875, 0.3077], ["Ge", 0.0, 0.0, 0.2637], ["Ge", 0.25, 0.25, 0.2637], ["Ge", 0.0, 0.5, 0.2637], ["Ge", 0.25, 0.75, 0.2637], ["Ge", 0.5, 0.0, 0.2637], ["Ge", 0.75, 0.25, 0.2637], ["Ge", 0.5, 0.5, 0.2637], ["Ge", 0.75, 0.75, 0.2637], ["Ge", 0.125, 0.375, 0.2198], ["Ge", 0.375, 0.125, 0.2198], ["Ge", 0.125, 0.875, 0.2198], ["Ge", 0.375, 0.625, 0.2198], ["Ge", 0.625, 0.375, 0.2198], ["Ge", 0.875, 0.125, 0.2198], ["Ge", 0.625, 0.875, 0.2198], ["Ge", 0.875, 0.625, 0.2198], ["Ge", 0.0, 0.25, 0.1758], ["Ge", 0.25, 0.0, 0.1758], ["Ge", 0.0, 0.75, 0.1758], ["Ge", 0.25, 0.5, 0.1758], ["Ge", 0.5, 0.25, 0.1758], ["Ge", 0.75, 0.0, 0.1758], ["Ge", 0.5, 0.75, 0.1758], ["Ge", 0.75, 0.5, 0.1758], ["Ge", 0.125, 0.125, 0.1319], ["Ge", 0.375, 0.375, 0.1319], ["Ge", 0.125, 0.625, 0.1319], ["Ge", 0.375, 0.875, 0.1319], ["Ge", 0.625, 0.125, 0.1319], ["Ge", 0.875, 0.375, 0.1319], ["Ge", 0.625, 0.625, 0.1319], ["Ge", 0.875, 0.875, 0.1319], ["Ge", 0.9975, 0.0061, 0.0871], ["Ge", 0.2444, 0.2507, 0.0875], ["Ge", 0.9944, 0.5061, 0.0871], ["Ge", 0.2511, 0.7455, 0.0876], ["Ge", 0.5004, 0.0038, 0.0869], ["Ge", 0.7499, 0.249, 0.0853], ["Ge", 0.4987, 0.5068, 0.0875], ["Ge", 0.7504, 0.7486, 0.0845], ["Ge", 0.1164, 0.3793, 0.0444], ["Ge", 0.3702, 0.1275, 0.0437], ["Ge", 0.1228, 0.8727, 0.0476], ["Ge", 0.3785, 0.6295, 0.0393], ["Ge", 0.6187, 0.3798, 0.0441], ["Ge", 0.8861, 0.1368, 0.0372], ["Ge", 0.6271, 0.8826, 0.0409], ["Ge", 0.8772, 0.6248, 0.0367], ["Ge", 0.9843, 0.2946, 0.9896], ["Ge", 0.2548, 0.9838, 0.0049], ["Ge", 0.001, 0.7713, 0.9955], ["Ge", 0.2562, 0.4834, 0.001], ["Ge", 0.4691, 0.2786, 0.0021], ["Ge", 0.7794, 0.9846, 0.9981], ["Ge", 0.4789, 0.7865, 0.9959], ["Ge", 0.7513, 0.4836, 0.9955], ["O", 0.8445, 0.685, 0.881], ["O", 0.6963, 0.2702, 0.5985], ["O", 0.4518, 0.204, 0.7971], ["O", 0.951, 0.0158, 0.7527], ["Ho", 0.9299, 0.1015, 0.5262], ["Ho", 0.81, 0.4761, 0.8942], ["Ho", 0.9822, 0.6605, 0.8332], ["Ho", 0.6452, 0.9408, 0.5526], ["O", 0.26, 0.8394, 0.6241], ["O", 0.8308, 0.6721, 0.6943], ["O", 0.3255, 0.8896, 0.5463], ["Ho", 0.5326, 0.5996, 0.905], ["Ho", 0.819, 0.1842, 0.7439], ["O", 0.4828, 0.4471, 0.7097], ["O", 0.6937, 0.884, 0.8695], ["O", 0.7678, 0.7398, 0.5018], ["Ho", 0.3569, 0.4564, 0.5339], ["Ho", 0.2248, 0.6836, 0.9138], ["O", 0.0243, 0.6406, 0.5789], ["O", 0.2528, 0.1562, 0.8908], ["O", 0.3252, 0.6629, 0.78], ["O", 0.0526, 0.0444, 0.476], ["O", 0.5154, 0.7473, 0.6969], ["O", 0.518, 0.0794, 0.5661], ["O", 0.663, 0.548, 0.8595], ["Ho", 0.8741, 0.2724, 0.6251], ["O", 0.0659, 0.7592, 0.9462], ["O", 0.2129, 0.3621, 0.8489], ["O", 0.8628, 0.789, 0.7998], ["O", 0.5033, 0.7285, 0.8553], ["Ho", 0.6731, 0.188, 0.917], ["O", 0.067, 0.8789, 0.563], ["O", 0.1891, 0.9978, 0.6814], ["O", 0.9634, 0.3267, 0.7401], ["O", 0.0687, 0.1902, 0.8114], ["O", 0.0563, 0.1879, 0.6423], ["O", 0.7986, 0.4973, 0.5577], ["O", 0.0082, 0.5605, 0.4864], ["O", 0.7948, 0.1362, 0.8106], ["Ho", 0.1654, 0.2756, 0.5876], ["O", 0.2321, 0.7216, 0.4921], ["O", 0.2909, 0.1023, 0.6088], ["Ho", 0.8915, 0.8296, 0.7351], ["O", 0.2124, 0.438, 0.769], ["O", 0.9932, 0.565, 0.7754], ["O", 0.506, 0.2253, 0.6601], ["O", 0.9811, 0.9592, 0.8812], ["Ho", 0.1989, 0.7393, 0.569], ["O", 0.5584, 0.0884, 0.8833], ["O", 0.7664, 0.1933, 0.6782], ["O", 0.3564, 0.5404, 0.895], ["O", 0.7668, 0.1841, 0.4893], ["O", 0.3525, 0.8825, 0.4536], ["Ho", 0.9958, 0.4702, 0.5455], ["O", 0.5229, 0.7594, 0.944], ["O", 0.8738, 0.862, 0.9808], ["O", 0.7843, 0.7039, 0.6049], ["Ho", 0.3156, 0.1491, 0.6733], ["O", 0.5633, 0.7673, 0.5606], ["O", 0.6259, 0.0833, 0.7459], ["O", 0.1851, 0.9827, 0.821], ["O", 0.5667, 0.5046, 0.6318], ["O", 0.5478, 0.2413, 0.9589], ["Ho", 0.1663, 0.9897, 0.9001], ["O", 0.3485, 0.3645, 0.9788], ["Ho", 0.3672, 0.338, 0.7494], ["O", 0.9528, 0.4748, 0.8514], ["Ho", 0.6312, 0.5847, 0.5745], ["Ho", 0.6091, 0.1005, 0.8195], ["Ho", 0.8559, 0.507, 0.7312], ["O", 0.7101, 0.3224, 0.8708], ["Ho", 0.7312, 0.3333, 0.5368], ["O", 0.085, 0.8002, 0.7337], ["O", 0.7492, 0.0252, 0.9466], ["O", 0.7586, 0.9105, 0.6941], ["Ho", 0.4178, 0.9511, 0.6025], ["Ho", 0.4344, 0.7585, 0.5127], ["O", 0.7187, 0.3615, 0.7473], ["Ho", 0.0783, 0.3526, 0.6854], ["Ho", 0.1244, 0.0005, 0.6175], ["O", 0.5494, 0.3997, 0.5456], ["O", 0.6073, 0.9249, 0.6234], ["O", 0.1713, 0.67, 0.8504], ["Ho", 0.9215, 0.5791, 0.6373], ["O", 0.3019, 0.8549, 0.8904], ["O", 0.8816, 0.8936, 0.4567], ["O", 0.8235, 0.4296, 0.6644], ["Ho", 0.6387, 0.4231, 0.8074], ["Ho", 0.5067, 0.9014, 0.8875], ["O", 0.4872, 0.5818, 0.486], ["O", 0.0607, 0.2808, 0.9437], ["Ho", 0.2123, 0.0154, 0.5142], ["Ho", 0.5057, 0.2517, 0.5916], ["Ho", 0.6414, 0.3618, 0.6775], ["O", 0.1047, 0.1113, 0.5574], ["O", 0.2837, 0.149, 0.7442], ["Ho", 0.8438, 0.8632, 0.909], ["O", 0.4711, 0.9514, 0.8174], ["Ho", 0.3301, 0.8215, 0.6884], ["Ho", 0.2567, 0.1708, 0.8254], ["O", 0.2685, 0.3409, 0.6842], ["O", 0.5496, 0.9281, 0.4911], ["Ho", 0.3059, 0.5243, 0.8283], ["O", 0.9144, 0.2735, 0.556], ["O", 0.2993, 0.6259, 0.6902], ["O", 0.2807, 0.1782, 0.4909], ["O", 0.8321, 0.9652, 0.5557], ["Ho", 0.6344, 0.0511, 0.6764], ["O", 0.0362, 0.536, 0.6917], ["O", 0.4373, 0.9977, 0.6834], ["O", 0.4584, 0.4575, 0.7953], ["Ho", 0.3801, 0.4856, 0.6524], ["Ho", 0.4875, 0.6143, 0.7444], ["Ho", 0.1554, 0.6189, 0.737], ["O", 0.8552, 0.38, 0.9701], ["Ho", 0.9558, 0.0426, 0.8203], ["Ho", 0.697, 0.7228, 0.8307], ["O", 0.3427, 0.3635, 0.5965], ["Ho", 0.4405, 0.0324, 0.7541], ["O", 0.3567, 0.6249, 0.5613], ["O", 0.1689, 0.0302, 0.9645], ["Ho", 0.1447, 0.9878, 0.745], ["Ho", 0.3147, 0.8272, 0.8177], ["Ho", 0.0496, 0.378, 0.8025], ["O", 0.3699, 0.3886, 0.4629], ["O", 0.8713, 0.3762, 0.4614], ["Ho", 0.6803, 0.7714, 0.6607], ["O", 0.3611, 0.8835, 0.9825], ["O", 0.3139, 0.8901, 0.7521], ["O", 0.6658, 0.5962, 0.775], ["O", 0.171, 0.3993, 0.5377], ["O", 0.188, 0.5228, 0.9546], ["O", 0.0269, 0.4087, 0.6169], ["Ho", 0.897, 0.7772, 0.5536], ["O", 0.6851, 0.532, 0.9491], ["Ho", 0.2246, 0.3335, 0.9153]]}, "definitions": "The barrier for holes is the channel's valence edge less the insulator's, and that for electrons is the insulator's conduction edge less the channel's. By our own rule, the glass's valence edge passes over one filled level for every 20 anions, which in oxides usually puts it 0.2 to 0.7 eV under the highest, and with nitrogen can put it further. Its conduction edge passes over up to as many empty levels that are spread over fewer than ten atoms.", "run_times": ["r²SCAN and HSE06 on the channel's crystal in our DFT code (8 atoms): 44 s on 16 vCPUs (Intel Xeon).", "melt, quench and vibrations of the glass with PET-MAD, 6 runs (95 atoms): 888 to 1,069 s each on 4 vCPUs (Intel Xeon).", "r²SCAN relaxation of the glass in our DFT code, 6 runs (95 atoms): 86 to 418 s each on 16 vCPUs (AMD EPYC).", "levels of the glass in our DFT code, once with HSE06 and twice with dielectric-dependent PBE0, 6 runs (95 atoms): 182 to 625 s each on 16 vCPUs (AMD EPYC, Intel Xeon).", "melt and quench of the insulator on the channel with PET-MAD, 10 runs (224 atoms): 903 to 1,505 s each on 16 vCPUs (AMD EPYC, Intel Xeon).", "r²SCAN relaxation of the stack in our DFT code, 10 runs (224 atoms): 329 to 1,108 s each on 16 vCPUs (AMD EPYC, Intel Xeon)."]}